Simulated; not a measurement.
{"formula": "FrTlI2", "space_group": "R-3m", "property": "effective masses", "method": {"name": "r²SCAN+rVV10 without spin–orbit coupling or phonons, as the bare bands' conductivity masses, averaged over each edge's carriers at 300 K", "program": "The DFT code and BoltzTraP2 26.3.1", "known_error": "Without spin–orbit coupling, masses in compounds of Tl, Pb, Bi, Po or At can be far off, and in our tests on two lead chalcogenides were about four times the measured ones or more."}, "notes": ["A carrier's mass is the harmonic mean over directions.", "The distance to the next band is the least at one k-point, among the states within 0.1 eV of the edge.", "Spin–orbit coupling on its heavy atoms can change the masses markedly.", "Coordinates of k are in the reciprocal axes of the conventional cell.", "The remaining notes are on the crystal's structure and ground state.", "Nearly all the compounds of Fr from which the hull is built are copies of like elements' compounds, so a missing competing phase is likelier than usual.", "Without spin–orbit coupling, the gap in r²SCAN+rVV10 of a halide of Tl or Pb is typically about 10% too narrow.", "With spin–orbit coupling a gap in r²SCAN+rVV10 is usually too narrow, so it needn't be nearer the real one than the gap without."], "values": {"electron_mass_mₑ": 0.44, "electron_masses_by_direction_mₑ": {"in the ab plane": 0.36, "along c": 0.85}, "electron_density_of_states_mass_mₑ": 0.46, "effective_density_of_conduction_states_at_300_K_per_cm3": 7.7e+18, "conduction_bottom_at": "zone-boundary point k = (0, 0, 1.5)", "distance_to_the_next_conduction_band_eV": 1.29, "hole_mass_mₑ": 1.9, "hole_masses_by_direction_mₑ": {"in the ab plane": 1.7, "along c": 2.6}, "hole_density_of_states_mass_mₑ": 5.8, "effective_density_of_valence_states_at_300_K_per_cm3": 3.5e+20, "valence_top_at": "near k = (0.25, 0.25, 1.5)", "distance_to_the_next_valence_band_eV": 0.54}, "structure": {"cell": {"a": 5.172, "c": 25.951}, "sites": [["Fr", "3a", 0, 0, 0], ["Tl", "3b", 0, 0, 0.5], ["I", "6c", 0, 0, 0.2391]], "relaxed_in": "r²SCAN+rVV10", "starting_structure": "a guess, made by putting other elements into another crystal's structure, with its cell estimated from like compounds, by learned potentials and a fit to DFT's volumes"}, "ground_state": {"method": "r²SCAN+rVV10", "program": "dft", "energy_above_hull_meV_per_atom": 53, "magnetic_order": "none"}, "run_times": {"this_property": ["r²SCAN+rVV10 single point with band energies, 3 runs (4 atoms, 49 k-points): from 11 s (bands at 1 k-point) to 18 s (bands at 35 k-points) on 4 vCPUs (Intel Xeon), summing to 45 s.", "r²SCAN+rVV10 single point with band energies, 4 runs (4 atoms, 49 k-points): from 11 s (bands at 320 k-points) to 16 s (bands at 218 k-points) on 16 vCPUs (Intel Xeon), summing to 53 s.", "BoltzTraP2, band interpolation and Boltzmann transport (4 atoms, 2 bands, 506 irreducible k-points): 14 s on 4 vCPUs (Intel Xeon).", "Together these used 18 vCPU-minutes."]}}